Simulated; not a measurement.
{"material": "amorphous SiO₂/largely crystalline HfO₂ with an oxide layer of 50% W and 50% Yb, at 10.9×10¹⁴ cations/cm²", "family": "thinner and thicker dipole layers between amorphous silica and largely crystalline hafnia", "design": {"dopant": "Yb", "codopant": "W", "share": 50, "cations": 12}, "added_cations_1e14_per_cm2": {"W": 5.44, "Yb": 5.44}, "method": "Learned potentials made this structure. NEP89 quenched the two films, and PET-MAD relaxed them, and then, with every mass set to 25 u, melted the middle of the stack at 5000 K, held it at 3200 K for 4.5 ps, cooled it to 1400 K in 9 ps and then to 100 K, and relaxed it. r²SCAN in VASP at 420 eV (PAW, Γ point, dipole correction) then relaxed it for up to 12 steps, towards 0.12 eV/Å. Atoms tagged 0 stayed where the potentials put them, and those tagged 2 moved as one body. A threshold shift is the vacuum step of a blank, which is the same stack with a layer of HfO₂, less this stack's. The learned potential is poor for open 4f shells, so it melted Lu in place of Yb, and only the DFT relaxation tells the two apart. There Yb is trivalent, with its 4f electrons held in the core, so their levels are left out of the gap. Our DFT code has no PAW file of Eu, Gd or Yb with 4f in the core, so VASP calculated these cells. The undoped ones are our DFT code's. The blank's layer has as many cations as this one. What HSE06 adds to the blank is taken from a blank with eight. No cell was tested for whether bonds still join the silica to the hafnia.", "check_against_measurements": "At this dose the method failed its check. With La, Al and Y, mean shifts from the blank were 0.37 V off, where predicting no shift gives 0.29, though the three came out in the measured order. From the stack with no layer, which wasn't the check's zero, they were 0.20 V off. The measured values were interpolated or scaled from other doses, and the other elements and quantities are unchecked at this one. No measured shift was compared for W. No measured shift was compared for Yb.", "limits": "There is no silicon channel, gate metal or fixed charge, and the layer was put at the interface by hand. The potentials have no explicit long-range electrostatics. PET-MAD's energies favour large dipoles more than r²SCAN's do, so it probably exaggerates differences between layers. The slab's free faces can set its gap. The melt's height is fixed by an assumed volume for each oxide, which the added thickness mostly repeats.", "note": "This is one small glass. Its step scatters from glass to glass by 0.6 to 1.2 V, depending on the layer, so only the mean of many is a prediction. A state's shares are of its weight inside VASP's PAW spheres, and another division would give other shares.", "zero_of_the_shifts": "The blank only adds HfO₂ to HfO₂, which should shift nothing, yet its vacuum step lies 0.41 ± 0.05 V from that of the stack with no layer, for an unknown cause. So the zero of these shifts is unsure by about that much, and those from the blank were mostly more negative than the measured ones. This layer's mean shift is negative from the blank and positive from the stack with no layer, so the calculation doesn't show which way it moves a threshold.", "threshold_shift_of_all_cells_V": {"mean": -0.281, "standard_error": 0.092, "cells": 128, "mean_from_the_stack_with_no_layer": 0.129}, "r2SCAN": {"vacuum_step_hafnia_less_silica_eV": -1.54, "slab_gap_eV": 3.035, "highest_filled_state_shares": {"O": 0.85, "Si": 0.0, "Hf": 0.08, "Yb": 0.06, "W": 0.01}, "lowest_empty_state_shares": {"O": 0.21, "Si": 0.01, "Hf": 0.04, "Yb": 0.03, "W": 0.71}, "threshold_shift_V": 0.102, "largest_force_left_eV_per_angstrom": 0.446, "dopants": {"W": {"effective_coordination_number": 4.59, "oxygen_bond_angstrom": 1.852, "share_of_its_oxygens_on_Si": 0.17, "share_of_its_oxygens_on_Hf": 0.47}, "Yb": {"effective_coordination_number": 5.7, "oxygen_bond_angstrom": 2.25, "share_of_its_oxygens_on_Si": 0.3, "share_of_its_oxygens_on_Hf": 0.47}}, "Si_O_Si_bridges": 42, "oxygens_on_one_Si": 12, "O_O_bonds": 0}, "structure_from_the_learned_potentials": {"cell_angstrom": [10.5, 10.5, 32.0], "elements": "O Si Si O O Si Si O O Si O O O O O O Si Si O O O O O Si O O O O O Si O O Si Si Si O O O O O Si O Si O O Si O Si O O O O O O Si Si Si O Si O Si O O O O O Si Si Si O O O O O Hf O O O O O Hf O Hf O Hf O O O O Hf O O O O O Hf O Hf Hf O Hf O O Hf Hf O O O O Hf O O Hf O O Hf Hf O Hf Hf O Hf Hf O O O Hf O O O O Hf O Hf O O Hf Hf O O O O O O O Yb Yb O O O O O O W O O W O Yb O O O O O W O Yb O O W O O O O O O Yb O W O O Yb W", "tags": "100010010110110111110011000011111010011100101100100110011100101100100111222212212121221211222221122221211212112212211212111111212112211222111111111111111111111111111111111111111111111", "positions_angstrom": [[1.026, 2.991, 10.927], [0.858, 0.258, 6.733], [0.683, 7.931, 6.385], [0.767, 7.976, 8.015], [1.86, 7.377, 16.817], [5.648, 7.048, 6.639], [1.409, 3.101, 6.798], [2.29, 5.126, 12.77], [6.904, 7.275, 5.587], [3.588, 0.844, 11.91], [0.011, 9.687, 12.154], [8.52, 2.298, 8.26], [5.075, 5.665, 12.894], [3.496, 1.937, 13.084], [2.857, 6.079, 8.104], [2.635, 10.087, 12.43], [1.266, 5.98, 11.917], [2.273, 8.775, 16.067], [8.992, 7.661, 11.389], [1.861, 8.878, 10.341], [10.346, 3.455, 6.54], [1.143, 9.414, 5.851], [10.242, 1.901, 15.596], [9.258, 9.249, 11.2], [4.306, 6.373, 5.983], [8.108, 4.556, 7.039], [7.948, 8.412, 7.672], [8.141, 2.042, 5.787], [7.89, 10.074, 11.532], [7.817, 2.724, 9.667], [7.826, 5.376, 12.197], [1.557, 6.043, 10.321], [5.056, 6.765, 11.658], [8.178, 8.204, 6.051], [6.512, 0.123, 10.83], [1.36, 10.481, 8.255], [1.685, 6.778, 5.857], [3.061, 1.489, 10.459], [6.238, 9.568, 9.623], [1.383, 7.517, 12.514], [8.206, 0.493, 6.341], [6.148, 6.028, 7.787], [10.202, 3.528, 11.668], [6.993, 0.261, 7.435], [10.364, 5.13, 11.97], [1.499, 9.047, 11.933], [1.627, 2.932, 8.385], [8.802, 3.104, 6.864], [9.882, 9.483, 9.703], [5.395, 8.51, 7.369], [6.852, 3.969, 9.29], [8.945, 3.17, 10.726], [4.118, 6.478, 10.406], [9.749, 0.4, 6.855], [2.838, 5.842, 6.51], [2.253, 2.804, 9.9], [7.948, 6.472, 11.023], [6.468, 7.176, 11.047], [6.639, 9.308, 8.104], [1.596, 1.596, 6.165], [9.475, 2.92, 14.567], [2.412, 4.269, 6.225], [5.133, 0.27, 11.683], [6.873, 1.584, 10.266], [9.667, 7.594, 5.861], [8.064, 9.692, 5.346], [2.964, 5.647, 9.649], [0.899, 9.18, 9.106], [7.376, 5.182, 8.356], [8.251, 6.023, 9.465], [10.043, 2.712, 13.065], [3.278, 4.075, 9.93], [4.604, 6.588, 24.843], [4.274, 8.338, 26.654], [3.125, 10.088, 26.228], [7.082, 4.838, 26.607], [9.896, 0.761, 19.302], [9.527, 8.341, 26.651], [7.125, 10.091, 24.648], [8.331, 8.325, 19.888], [0.461, 1.338, 25.121], [0.576, 1.432, 22.949], [5.718, 4.837, 25.129], [5.744, 8.068, 18.726], [3.128, 3.088, 26.225], [1.83, 4.843, 26.604], [0.884, 4.822, 23.045], [7.131, 6.582, 24.646], [2.945, 8.387, 19.001], [7.023, 9.915, 22.535], [4.601, 3.088, 24.835], [4.6, 10.091, 24.843], [9.852, 6.592, 24.838], [1.829, 1.338, 26.594], [9.526, 4.843, 26.654], [2.232, 10.105, 22.493], [7.46, 1.292, 16.67], [8.381, 6.588, 26.231], [5.716, 1.34, 25.132], [9.524, 1.334, 26.649], [8.379, 3.089, 26.236], [6.047, 8.25, 23.12], [1.876, 3.092, 24.641], [1.932, 3.041, 22.463], [1.665, 6.827, 18.967], [7.131, 3.089, 24.65], [3.256, 8.366, 22.233], [9.852, 3.092, 24.846], [0.589, 2.995, 20.811], [9.338, 1.33, 17.409], [9.846, 10.088, 24.833], [7.085, 8.338, 26.6], [0.564, 3.584, 18.852], [1.876, 10.085, 24.641], [1.88, 6.588, 24.641], [9.843, 1.329, 21.198], [6.991, 3.327, 22.54], [4.27, 1.343, 26.654], [4.791, 1.326, 20.922], [3.128, 6.587, 26.229], [3.325, 10.393, 20.474], [4.348, 8.431, 20.42], [2.004, 6.498, 22.466], [5.909, 5.034, 23.133], [2.107, 3.653, 15.368], [3.257, 4.712, 22.254], [0.467, 4.842, 25.127], [6.154, 1.31, 22.831], [1.832, 8.34, 26.598], [5.829, 1.731, 19.353], [9.123, 3.144, 18.385], [8.379, 10.088, 26.23], [7.082, 1.342, 26.609], [10.07, 8.404, 21.142], [8.062, 5.06, 21.991], [4.272, 4.834, 26.648], [0.465, 8.342, 25.123], [5.714, 8.339, 25.129], [5.522, 3.444, 21.228], [3.217, 1.367, 22.665], [8.852, 10.17, 21.867], [1.213, 2.009, 17.835], [0.345, 8.341, 19.184], [6.06, 6.86, 21.066], [3.504, 5.91, 15.052], [1.506, 10.156, 18.925], [7.426, 5.06, 14.149], [0.805, 10.105, 21.072], [3.208, 2.791, 20.545], [8.711, 9.505, 14.557], [7.634, 5.815, 18.752], [5.743, 9.899, 21.019], [4.591, 1.78, 15.982], [4.574, 7.127, 14.377], [3.349, 6.462, 20.564], [5.125, 4.811, 19.202], [7.047, 6.519, 22.494], [7.832, 2.777, 14.575], [0.923, 5.488, 15.732], [8.243, 8.115, 17.028], [2.344, 4.704, 19.26], [0.731, 6.637, 20.909], [3.701, 8.528, 15.231], [9.902, 7.013, 15.244], [3.856, 4.555, 20.384], [9.571, 4.49, 14.978], [6.968, 3.497, 19.25], [2.451, 10.15, 16.905], [10.115, 9.982, 17.068], [9.694, 8.736, 15.703], [8.479, 7.653, 22.387], [6.38, 3.698, 17.144], [8.193, 2.478, 21.188], [5.681, 3.779, 14.599], [1.009, 9.112, 15.059], [0.736, 8.289, 22.947], [3.596, 3.918, 13.796], [0.501, 5.352, 17.831], [6.214, 2.504, 15.887], [6.207, 6.853, 14.999], [4.504, 7.963, 12.676], [2.088, 1.653, 15.904], [7.451, 7.549, 18.565]]}, "structure_after_r2SCAN": {"cell_angstrom": [10.5, 10.5, 32.0], "elements": "O Si Si O O Si Si O O Si O O O O O O Si Si O O O O O Si O O O O O Si O O Si Si Si O O O O O Si O Si O O Si O Si O O O O O O Si Si Si O Si O Si O O O O O Si Si Si O O O O O Hf O O O O O Hf O Hf O Hf O O O O Hf O O O O O Hf O Hf Hf O Hf O O Hf Hf O O O O Hf O O Hf O O Hf Hf O Hf Hf O Hf Hf O O O Hf O O O O Hf O Hf O O Hf Hf O O O O O O O Yb Yb O O O O O O W O O W O Yb O O O O O W O Yb O O W O O O O O O Yb O W O O Yb W", "tags": "100010010110110111110011000011111010011100101100100110011100101100100111222212212121221211222221122221211212112212211212111111212112211222111111111111111111111111111111111111111111111", "positions_angstrom": [[1.197, 3.121, 10.847], [0.858, 0.258, 6.733], [0.683, 7.931, 6.385], [0.767, 7.976, 8.015], [2.104, 7.335, 16.469], [5.648, 7.048, 6.639], [1.409, 3.101, 6.798], [2.163, 5.161, 13.178], [6.904, 7.275, 5.587], [3.65, 0.862, 11.922], [0.071, 9.678, 12.144], [8.52, 2.298, 8.26], [4.994, 5.716, 12.646], [3.514, 1.922, 13.152], [2.857, 6.079, 8.104], [2.704, 10.092, 12.395], [1.345, 5.95, 12.031], [2.514, 8.721, 15.707], [9.101, 7.644, 11.359], [1.881, 8.864, 10.322], [10.346, 3.455, 6.54], [1.143, 9.414, 5.851], [10.656, 1.753, 15.341], [9.304, 9.247, 11.203], [4.306, 6.373, 5.983], [8.108, 4.556, 7.039], [7.948, 8.412, 7.672], [8.141, 2.042, 5.787], [7.918, 10.031, 11.55], [7.853, 2.744, 9.668], [7.909, 5.424, 12.197], [1.763, 5.913, 10.472], [5.182, 6.858, 11.449], [8.178, 8.204, 6.051], [6.565, 0.132, 10.85], [1.36, 10.481, 8.255], [1.685, 6.778, 5.857], [3.156, 1.518, 10.468], [6.253, 9.604, 9.628], [1.503, 7.516, 12.49], [8.206, 0.493, 6.341], [6.148, 6.028, 7.787], [10.329, 3.534, 11.549], [6.993, 0.261, 7.435], [10.423, 5.125, 11.942], [1.558, 9.047, 11.919], [1.627, 2.932, 8.385], [8.802, 3.104, 6.864], [9.896, 9.51, 9.704], [5.395, 8.51, 7.369], [6.852, 3.969, 9.29], [9.038, 3.214, 10.654], [4.222, 6.59, 10.22], [9.749, 0.4, 6.855], [2.838, 5.842, 6.51], [2.39, 2.824, 9.831], [8.084, 6.444, 10.96], [6.609, 7.115, 10.811], [6.639, 9.308, 8.104], [1.596, 1.596, 6.165], [9.842, 2.768, 14.371], [2.412, 4.269, 6.225], [5.205, 0.343, 11.722], [6.966, 1.596, 10.322], [9.667, 7.594, 5.861], [8.064, 9.692, 5.346], [3.085, 5.639, 9.618], [0.899, 9.18, 9.106], [7.376, 5.182, 8.356], [8.383, 5.945, 9.414], [10.315, 2.572, 12.853], [3.466, 4.062, 9.815], [5.135, 6.568, 24.48], [4.805, 8.317, 26.291], [3.657, 10.068, 25.865], [7.614, 4.818, 26.244], [10.31, 0.622, 19.026], [10.058, 8.32, 26.288], [7.657, 10.071, 24.285], [8.784, 8.319, 19.626], [0.993, 1.318, 24.758], [1.057, 1.378, 22.619], [6.25, 4.817, 24.766], [6.092, 8.013, 18.425], [3.66, 3.067, 25.862], [2.362, 4.823, 26.241], [1.364, 4.809, 22.687], [7.663, 6.562, 24.283], [3.32, 8.25, 18.696], [7.444, 9.958, 22.168], [5.133, 3.068, 24.472], [5.131, 10.07, 24.48], [10.384, 6.571, 24.475], [2.36, 1.318, 26.231], [10.058, 4.823, 26.291], [2.692, 10.089, 22.161], [7.891, 1.274, 16.458], [8.913, 6.568, 25.868], [6.248, 1.32, 24.77], [10.056, 1.314, 26.286], [8.911, 3.069, 25.873], [6.653, 8.225, 22.747], [2.407, 3.072, 24.278], [2.378, 3.011, 22.091], [1.956, 6.784, 18.562], [7.663, 3.068, 24.287], [3.756, 8.407, 21.908], [10.383, 3.072, 24.483], [1.02, 2.892, 20.476], [9.776, 1.244, 17.164], [10.377, 10.068, 24.47], [7.616, 8.317, 26.237], [1.075, 3.503, 18.528], [2.407, 10.065, 24.278], [2.412, 6.567, 24.278], [10.299, 1.233, 20.892], [7.414, 3.251, 22.196], [4.802, 1.322, 26.29], [5.207, 1.316, 20.512], [3.66, 6.567, 25.866], [3.754, 10.367, 20.04], [4.762, 8.44, 20.053], [2.538, 6.47, 22.134], [6.425, 5.02, 22.772], [2.553, 3.614, 15.339], [3.711, 4.615, 21.985], [0.998, 4.822, 24.764], [6.58, 1.294, 22.536], [2.364, 8.32, 26.235], [6.262, 1.767, 18.988], [9.629, 3.056, 18.137], [8.911, 10.067, 25.867], [7.614, 1.322, 26.246], [10.56, 8.358, 20.821], [8.442, 4.899, 21.438], [4.804, 4.814, 26.285], [0.997, 8.321, 24.76], [6.246, 8.319, 24.766], [5.935, 3.378, 20.92], [3.672, 1.345, 22.266], [9.308, 10.064, 21.595], [1.618, 1.864, 17.563], [0.718, 8.299, 18.848], [6.72, 6.91, 20.644], [3.996, 5.859, 15.025], [1.925, 10.116, 18.603], [7.974, 5.098, 14.192], [1.268, 10.059, 20.748], [3.63, 2.779, 20.165], [8.855, 9.352, 14.331], [8.108, 5.725, 18.485], [6.155, 9.917, 20.668], [4.998, 1.789, 15.773], [4.929, 7.104, 14.168], [4.039, 6.43, 20.45], [5.601, 4.771, 18.881], [7.616, 6.443, 22.109], [8.201, 2.706, 14.371], [1.329, 5.41, 15.35], [8.535, 7.997, 16.809], [2.764, 4.786, 19.044], [1.302, 6.656, 20.58], [3.962, 8.505, 14.939], [10.056, 6.841, 14.969], [4.345, 4.556, 20.096], [10.014, 4.317, 14.813], [7.495, 3.499, 18.965], [2.719, 10.077, 16.551], [10.386, 9.853, 16.771], [9.917, 8.603, 15.435], [9.164, 7.37, 22.027], [6.929, 3.742, 16.876], [8.621, 2.308, 20.925], [6.087, 3.82, 14.393], [1.217, 8.988, 14.725], [1.26, 8.274, 22.62], [3.945, 3.98, 13.746], [0.931, 5.253, 17.512], [6.652, 2.487, 15.668], [6.613, 6.885, 14.694], [4.83, 8.073, 12.494], [2.576, 1.599, 15.556], [7.817, 7.467, 18.396]]}, "run_times": ["melt and quench of 2 cells with the learned potential PET-MAD, 64 runs (183 atoms): 2,363 to 5,221 s each on 4 vCPUs (AMD EPYC, Intel Xeon).", "r²SCAN relaxation in VASP, 128 runs (183 atoms): 1,918 to 6,652 s each on 16 vCPUs (AMD EPYC, Intel Xeon).", "HSE06 single point in VASP, 4 runs (183 atoms): 1,917 to 3,871 s each on 16 vCPUs (AMD EPYC)."]}